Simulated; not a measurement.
{"formula": "Ti8MoAl2", "space_group": "C2/m", "property": "orbital make-up of the electronic states", "method": {"name": "r²SCAN, with Löwdin's projections of the states", "program": "our DFT code", "known_error": "In our tests on 61 crystals, our DFT code and VASP agreed within 0.05 eV on a centre and 1 point on a share nine times in ten, but another choice of orbitals often changes a share by 10 to 60% of itself, and typically moves a centre by 0.1 eV, or by 0.3 for an early metal's d and 0.7 for a metal's p."}, "notes": ["Our DFT code projects the states on free atoms' orbitals, made orthogonal by Löwdin's method, and our own script averages over energy, so counts and shares are approximate.", "A shell's centre is the mean energy of the middle 80% of its filled states, over all its element's atoms, and its marks are the means around their 10% and 90% points. Its count includes its share of the bonds, so a formally empty shell has one too.", "Energies are from the Fermi level, and states are counted down to −17 eV. A shell may have gaps between its marks, so its centre is a mean and needn't be a level. Weight in a distant band can pull a mark far out, and the centre too.", "Densities of states are of both spins, and are converged to about 5%, except beside narrow peaks and in dips. Those at the Fermi level are averaged over about 0.1 eV, so beside a steep edge they take in its tail.", "The rest of the states lies in shells that aren't named, such as most elements' outer s, or in no orbital, as between the atoms. Most metals' empty p shells aren't projected on, so their neighbours' counts and shares take in part of that weight.", "The remaining notes are on the crystal's structure and ground state.", "r²SCAN can give a metal moments that are too large, or that the real one lacks, and can choose the wrong order."], "values": {"filled_shells": {"Ti 3d": {"electrons_per_atom": 2.9, "centre_eV": -1.24, "lower_mark_eV": -2.9, "upper_mark_eV": -0.3}, "Mo 4d": {"electrons_per_atom": 5.5, "centre_eV": -1.68, "lower_mark_eV": -2.9, "upper_mark_eV": -0.7}, "Al 3p": {"electrons_per_atom": 2.7, "centre_eV": -2.36, "lower_mark_eV": -4.7, "upper_mark_eV": -0.5}}, "states_at_the_fermi_level_per_eV_per_atom": 0.65, "mean_states_per_eV_per_atom_in_ranges_from_the_fermi_level": {"−1.5 to 0 eV": 1.28, "−0.3 to 0 eV": 0.96, "0 to 0.3 eV": 0.67, "0 to 1.5 eV": 1.05}, "shares_at_the_fermi_level_percent": {"Ti 3d": 74, "Al 3p": 9, "Mo 4d": 3, "the rest": 14}, "states_at_the_fermi_level_per_eV_per_atom_of_its_element": {"Ti 3d": 0.66, "Mo 4d": 0.24, "Al 3p": 0.33}}, "structure": {"cell": {"a": 13.409, "b": 4.483, "c": 7.154, "beta": 120.94}, "sites": [["Ti", "4i", 0.0858, 0, 0.4437], ["Ti", "4i", 0.1765, 0, 0.9108], ["Ti", "4i", 0.3737, 0, 0.8324], ["Ti", "4i", 0.4488, 0, 0.2766], ["Mo", "2a", 0, 0, 0], ["Al", "4i", 0.2703, 0, 0.3614]], "relaxed_in": "r²SCAN", "starting_structure": "a calculated one from the Alexandria database"}, "ground_state": {"method": "r²SCAN", "program": "our DFT code", "energy_above_hull_meV_per_atom": 51, "magnetic_order": "antiferromagnetic"}, "notes_on_the_results": {"notes": ["Within 1.5 eV of the Fermi level the density of states, per eV and atom and averaged over about 0.1 eV, is highest (1.67) at −1.15 eV. It stays above half of that from −1.58 to −0.08 eV, which reaches beyond those 1.5 eV. Within 1.5 eV of the Fermi level it is lowest (0.62) at +0.05 eV."]}, "run_times": {"this_property": ["Our DFT code, r²SCAN single point with density of states (22 atoms, 120 k-points, 810-point k-mesh for the density of states, spin-polarised): 2.8 min on 16 vCPUs (AMD EPYC)."]}}